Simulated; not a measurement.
{"formula": "C7H5I2O2Re", "space_group": "C2/m", "property": "electric field gradients and quadrupole couplings", "method": {"name": "r²SCAN+rVV10", "program": "dft", "known_error": "In our tests on 74 crystals, 83 quadrupole couplings of various elements lay typically 10% from the measured ones, and within 25% four times in five, though small ones can be far off."}, "notes": ["The gradients are for atoms at rest. Vzz is the tensor's principal value of largest size. A coupling is the size of eQVzz/h, for the isotope's tabulated quadrupole moment Q (Stone, IAEA, INDC(NDS)-0833, 2021). A site's number counts its element's sites in the structure's order. The gradients are calculated with harder PAW data than usual, which can change the gradients at elements other than Re by about a tenth.", "Spin–orbit coupling is left out, which can move the gradients at and beside Re and I. In our tests it moved some heavy elements' by next to nothing, and Bi's in Bi₂Se₃ by over half.", "Our tests had no ²H. Where water or a CH₃, NH₃ or NH₄ group turns, a measured coupling is an average, and can be far smaller.", "The remaining notes are on the crystal's structure and ground state.", "In a crystal of molecules, the gap in r²SCAN+rVV10 was typically 35 to 45% narrower than by G₀W₀ in our tests."], "caution": "Some of these results are doubtful; see the notes after them.", "structure": {"cell": {"a": 13.172, "b": 9.069, "c": 9.122, "beta": 108.4}, "sites": [["Re", "4i", 0.2331, 0, 0.243], ["H", "4i", 0.4194, 0, 0.1111], ["H", "8j", 0.1009, 0.2594, 0.7297], ["H", "8j", 0.1397, 0.3503, 0.4711], ["C", "4i", 0.405, 0, 0.2212], ["C", "8j", 0.1064, 0.3722, 0.695], ["C", "8j", 0.1279, 0.4204, 0.5599], ["C", "8j", 0.1381, 0.1675, 0.185], ["O", "8j", 0.0867, 0.2724, 0.1568], ["I", "4i", 0.129, 0, 0.4677], ["I", "4i", 0.1839, 0, 0.9226]], "relaxed_in": "r²SCAN+rVV10", "starting_structure": "a measured one from the Crystallography Open Database"}, "values": {"sites": {"Re": {"Vzz_1e21_V_per_m2": 46.0, "asymmetry": 0.85, "Vzz_axis": "at 85° to its shortest bond (to C)", "isotope": "187Re", "quadrupole_coupling_size_MHz": 2158, "highest_NQR_line_MHz": 585}, "H1": {"Vzz_1e21_V_per_m2": 2.79, "asymmetry": 0.02, "isotope": "2H", "quadrupole_coupling_size_MHz": 0.193, "highest_NQR_line_MHz": 0.146}, "H2": {"Vzz_1e21_V_per_m2": 2.77, "asymmetry": 0.05, "isotope": "2H", "quadrupole_coupling_size_MHz": 0.191, "highest_NQR_line_MHz": 0.146}, "H3": {"Vzz_1e21_V_per_m2": 2.82, "asymmetry": 0.03, "isotope": "2H", "quadrupole_coupling_size_MHz": 0.195, "highest_NQR_line_MHz": 0.148}, "C1": {"Vzz_1e21_V_per_m2": 4.58, "asymmetry": 0.26}, "C2": {"Vzz_1e21_V_per_m2": 3.53, "asymmetry": 0.39}, "C3": {"Vzz_1e21_V_per_m2": 3.41, "asymmetry": 0.42}, "C4": {"Vzz_1e21_V_per_m2": -7.59, "asymmetry": 0.09}, "O": {"Vzz_1e21_V_per_m2": -0.61, "asymmetry": 0.7, "isotope": "17O", "quadrupole_coupling_size_MHz": 0.377, "highest_NQR_line_MHz": 0.105}, "I1": {"Vzz_1e21_V_per_m2": 88.7, "asymmetry": 0.04, "isotope": "127I", "quadrupole_coupling_size_MHz": 1475, "highest_NQR_line_MHz": 442}, "I2": {"Vzz_1e21_V_per_m2": 89.0, "asymmetry": 0.02, "isotope": "127I", "quadrupole_coupling_size_MHz": 1480, "highest_NQR_line_MHz": 444}}}, "ground_state": {"method": "r²SCAN+rVV10", "program": "dft", "energy_above_hull_meV_per_atom": 209, "magnetic_order": "none"}, "notes_on_the_results": {"notes": ["By Löwdin's projections, Re's d orbitals hold 5.82 electrons, and dxy + dx²−y² − (dxz + dyz)/2 − dz² is +0.10, with z along the axis of Vzz. These counts move charge from anions to cations, so they compare only between sites with like neighbours, and to about 0.03 electron. A positive imbalance makes Vzz more positive, but uneven p orbitals, which aren't counted, often outweigh it.", "Where the asymmetry is near 1, Vzz's sign and axis say little."]}, "run_times": {"this_property": ["r²SCAN+rVV10 single point with electric field gradients (34 atoms, 72 k-points, 800 eV cutoff): 51 s on 16 vCPUs (Intel Xeon).", "r²SCAN+rVV10 single point (34 atoms, 72 k-points): 39 s on 16 vCPUs (Intel Xeon).", "Together these used 24 vCPU-minutes."]}}